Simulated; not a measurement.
{"formula": "Ba2YbTaO6", "space_group": "Fm-3m", "property": "the electronic and static permittivities, Born charges and optical vibrations at Γ", "method": {"name": "the dielectric response, starting from the crystal as relaxed in B3LYP", "program": "our DFT code", "run_in": "B3LYP", "as_run": ["Our DFT code calculated the response to a field and the vibrations at Γ by perturbation theory in B3LYP, for the relaxed crystal, in its magnetic order and averaged over that order's domains. The force constants come from a coarser k-mesh than usual, on which soft polar vibrations come out too soft."], "by_quantity": ["birefringence: B3LYP, of the electrons alone, at long wavelengths; in size", "refractive index: B3LYP, of the electrons alone, at long wavelengths"], "in_general": "Perturbation theory gives the electronic permittivity and, except in most magnets, the Born charges. Where it can't take the ground state's functional, another stands in. Harmonic vibrations give the ions' part. Against measurements, r²SCAN's electronic permittivity was typically 5% off (HSE06's 2%), at worst 31% high or 66% low, and the top frequency 3%. Across 120 crystals, r²SCAN's static permittivity was typically 4% off below 20, and 21% above. Our DFT code gives the electrons' response and force constants. A repeat uses VASP. Our own scripts take slopes where runs give only forces or Berry phases, impose symmetry and sum rules, find the modes, and apply Gonze and Lee's formulas."}, "notes": ["Our DFT code calculated the response to a field and the vibrations at Γ by perturbation theory in B3LYP, for the relaxed crystal, in its magnetic order and averaged over that order's domains. The force constants come from a coarser k-mesh than usual, on which soft polar vibrations come out too soft."], "caution": "Some of these results are doubtful; see the notes after them.", "values": {"electronic_permittivity": 4.08, "static_permittivity": null, "refractive_index": 2.021, "birefringence": 0, "lowest_optical_vibration_at_Γ_in_cm⁻¹": -50, "highest_vibration_at_Γ_without_the_longitudinal_shift_in_cm⁻¹": 811, "highest_vibration_at_Γ_with_the_longitudinal_shift_in_cm⁻¹": 811}, "structure": {"cell": {"a": 8.475}, "sites": [["Ba", "8c", 0.25, 0.25, 0.25], ["Yb", "4a", 0, 0, 0], ["Ta", "4b", 0.5, 0.5, 0.5], ["O", "24e", 0.2632, 0, 0]], "relaxed_in": "B3LYP", "starting_structure": "a measured one from the Crystallography Open Database"}, "notes_on_the_results": {"notes": ["Electronic permittivity ε∞, with the ions held: 4.08. Well below the gap and above the vibrations, the mean gives a refractive index of 2.021.", "Born charges in e, as means over directions: Ba +2.72, Yb +4.51, Ta +6.63, O −2.76 (principal values −4.43, −1.93 and −1.93).", "The static permittivity is too unsure to count as a result. A vibration at Γ is imaginary, at 50i cm⁻¹, so in B3LYP the crystal would distort, unless zero-point motion or heat holds it. The ions' response holds only at a minimum. Moving the atoms along the vibration at 50i cm⁻¹ would lower the space group to I4/m, R-3 or C2/m, or further, depending on how its components are combined. As calculated, the static permittivity would be 44.4.", "Optical vibrations at Γ, without the longitudinal shift, in cm⁻¹: 50i (×3), 89* (×3), 95 (×3), 169* (×3), 205 (×3), 245* (×3), 389 (×3), 518* (×3), 547 (×2), 811. Those marked * are infrared-active. The lowest one's kinetic energy is 100% O, and the highest one's 100% O. With the field that a long polar wave brings, the polar vibrations reach 678 cm⁻¹ at most, so the highest frequency is still the 811 of one that isn't polar."], "on_the_method": {"caveats": ["The static permittivity is too unsure to count as a result. A vibration at Γ is imaginary, at 50i cm⁻¹, so in B3LYP the crystal would distort, unless zero-point motion or heat holds it."]}}, "run_times": {"this_calculation": ["Our DFT code, B3LYP DFPT Γ-point phonons with their ground state (10 atoms, 3×3×3 k-mesh, spin-polarised): 7.3 min on 16 vCPUs (AMD EPYC).", "Our DFT code, B3LYP single point (10 atoms, 4×4×4 k-mesh, spin-polarised): 59 s on 16 vCPUs (AMD EPYC).", "Our DFT code, B3LYP DFPT permittivity and Born charges with their ground state (10 atoms, 4×4×4 k-mesh, spin-polarised): 3.0 min on 32 vCPUs (AMD EPYC).", "Together these used 3.8 vCPU-hours."]}}